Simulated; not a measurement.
{"formula": "PtCuAu2", "space_group": "P4/mmm", "property": "optical response and colour of a metal", "method": {"name": "r²SCAN", "program": "dft", "known_error": "In our tests on 21 metals, its reflectance near 633 nm missed the measured one by 4 percentage points in the median, but by 19 to 28 in copper, TiN and AuAl₂, and in an earlier test by 38 in VN."}, "notes": ["The spectrum is that of independent particles, without local fields or spin–orbit coupling. The free electrons' damping isn't calculated, but taken as 0.1 eV. The transitions between bands are smeared by 0.1 eV, and their lifetimes, which would smooth peaks and dips, are left out.", "A reflectance is a flat surface's at normal incidence, and the colour is that of its mirror reflection in daylight. They and ε are means over polarisations. The film is free-standing and has that mean ε, and the sunlight is AM1.5G. The sphere is far smaller than the wavelength, and a value for a range is a mean over photon energy.", "r²SCAN puts the filled d bands of Cu and Au too high, so any transitions from them begin too low, in a true metal by some tenths of an eV.", "The lowest plasmon is taken as the first energy at which ε₁ rises through zero with an ε₂ under 2, or under 5 if that zero is sharp. The strongest peak of energy loss can lie far higher. Over 8 eV ε₁ often grazes zero, so the plasmon can be many eV wide, and another zero could have counted. Its energy hasn't been tested against measurement."], "structure": {"cell": {"a": 3.963, "c": 3.955}, "sites": [["Pt", "1a", 0, 0, 0], ["Cu", "1c", 0.5, 0.5, 0], ["Au", "2e", 0, 0.5, 0.5]], "relaxed_in": "r²SCAN", "starting_structure": "a calculated one from the Alexandria database"}, "values": {"unscreened_plasma_energy_of_free_electrons_eV": 6.87, "least_unscreened_plasma_energy_over_polarisations_eV": 6.75, "polarisation_of_plasmon_and_onset": "none, as they are those of the mean ε", "lowest_plasmon_eV": 22.0, "interband_onset_eV": null, "reflectance_percent": {"450 nm": 54, "550 nm": 60, "633 nm": 63, "650 nm": 64}, "permittivity_at_633_nm": {"ε1": -8.9, "ε2": 18}, "interband_ε2": {"0.5 eV": 24, "0.75 eV": 17, "1 eV": 20, "1.25 eV": 22, "1.5 eV": 22, "2 eV": 17, "3 eV": 11, "5 eV": 5.3}, "plasmonic_quality_−ε1/ε2_at_633_nm": 0.49, "colour_CIELAB": {"L*": 82, "a*": 1, "b*": 6, "C*": 6}, "sunlight_absorbed_by_an_opaque_piece_percent": 33, "daylight_through_a_10_nm_film_percent": 27, "width_of_hyperbolic_range_eV": 0.0, "absorption_of_a_small_sphere_in_water_um2_per_um3": {"400 to 700 nm": 19, "700 to 1350 nm": 5.1}, "mean_interband_ε2_from_800_to_2500_nm": 21}, "ground_state": {"method": "r²SCAN", "program": "dft", "energy_above_hull_meV_per_atom": 56, "magnetic_order": "none"}, "notes_on_the_results": {"notes": ["The free electrons' plasma energy is 6.87 eV (6.9 across c and 6.7 along c). The mean ε₁ first rises through zero at 5.58 eV, but with an ε₂ of 4.8 that is too damped to count as a plasmon. With such a loss a zero counts only if its width is under a fifth of its energy, and this one's width is more than that energy. The lowest zero that is sharp, or has little loss, is the plasmon at 22.00 eV.", "Up to 8 eV, the mean ε₂ of the transitions between bands has a local peak of 22 at 1.4 eV. It is already over 1 at 0.3 eV, the lowest energy that is looked at, so no onset is given. A clear window, in which it stays under 1 just above the plasmon, is looked for only where the plasmon lies under 5 eV.", "At 633 nm, depending on the polarisation, it reflects 62% across c and 66% along c, a contrast of 4 points.", "The absorption of a small sphere of it in water has no strong, clear peak between 0.5 and 5 eV, but rises to 80 μm² per μm³ by 5 eV. The sphere's plasmon needs ε₁ near −3.5 and a small ε₂.", "From 5.57 eV to 5.65 eV, ε₁ is negative for one polarisation and positive for another. But to count as hyperbolic it has to be larger in size than ε₂ in both, and no such range is 0.05 eV wide. Within that stretch it comes nearest at 5.59 eV, where ε is 0.04 + 4.8i across c and −0.04 + 4.8i along c."]}, "run_times": {"this_property": ["r²SCAN single point with independent-particle optics (4 atoms, 896 k-points, 448-point k-mesh for the optics, 65 bands, k·p interpolation between the k-points): 46 s on 4 vCPUs (Intel Xeon)."]}}